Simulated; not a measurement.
{"formula": "La3Rh4Ge4", "space_group": "Immm", "property": "vacancy", "of": {"defect": "La vacancy", "site": ["La", "4j", 0.5, 0, 0.3556], "charge": 0}, "method": {"name": "r²SCAN supercell, relaxed in a fixed cell", "program": "dft", "known_error": "In 25 pure metals the vacancy's energy was 0.3 eV from the measured one on average and up to 1.1 eV off; no alloy or metallic compound was checked, and of magnetic compounds only two oxides, whose O vacancies were 0.3 and 0.9 eV too high."}, "notes": ["It is in a supercell of 55 atoms that repeats every 9.4 Å.", "In the compound the chemical potential of La is at most its element's, and wherever it is lower, the vacancy costs less by as much.", "An element's sites are numbered in the order in which the structure lists them."], "values": {"formation_energy_with_its_atom_put_in_its_element_eV": 4.38, "the_same_with_no_atom_moved_eV": 4.48, "element_as": "double hcp La (space group P6_3/mmc)", "change_of_net_moment_muB": 0.0}, "structure": {"cell": {"a": 4.19, "b": 4.246, "c": 25.354}, "sites": [["La", "2a", 0, 0, 0], ["La", "4j", 0.5, 0, 0.3556], ["Rh", "4i", 0, 0, 0.2498], ["Rh", "4j", 0.5, 0, 0.1006], ["Ge", "4i", 0, 0, 0.4506], ["Ge", "4j", 0.5, 0, 0.1989]], "relaxed_in": "r²SCAN", "starting_structure": "a calculated one from the Materials Project"}, "ground_state": {"method": "r²SCAN", "program": "dft", "energy_above_hull_meV_per_atom": 0, "magnetic_order": "none"}, "notes_on_the_results": {"notes": ["Of the sites that DFT relaxed, the cheapest is La2.", "Relaxing moves the nearest atoms: 8 Rh by up to 0.10 Å inwards; 6 Ge by 0.03 Å inwards.", "A learned potential (PET-OMat) gave DFT its first guesses, and found no other low minimum by pushing the atoms around this vacancy. Also relaxed: La1, 0.24 eV higher (its largest move is Rh's 0.08 Å). That comparison is only on the relaxation's coarser k-points."]}, "run_times": {"this_property": ["The learned potential PET-OMat, relaxations of a supercell with a vacancy (54 atoms, 2 defect positions): 43 s on 16 vCPUs (AMD EPYC).", "r²SCAN relaxation in a fixed cell, 3 runs (18 k-points): from 60 s (54 atoms, 5 steps) to 3.5 min (54 atoms, 7 steps) on 16 vCPUs (Intel Xeon), summing to 6.6 min.", "r²SCAN single point, 8 runs: from 31 s (54 atoms, 18 k-points) to 8.5 min (54 atoms, 144 k-points) on 16 vCPUs (Intel Xeon), summing to 22 min.", "r²SCAN single point (11 atoms, 90 k-points): 31 s on 4 vCPUs (Intel Xeon).", "Together these used 7.9 vCPU-hours.", "Its runs, timed or not, include those on the perfect crystal, but not any shared ones behind its element's energy."]}}